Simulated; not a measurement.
{"formula": "Li2MgSnBr6", "space_group": "R3", "property": "Bader charges", "method": {"name": "r²SCAN+rVV10, with Bader's analysis of the density", "program": "our DFT code", "known_error": "In our tests on over 100 crystals, our DFT code's and VASP's mean charges of an element differed by 0.01 e in the median, and by about 0.3 e at most, in perchlorates, where our DFT code's match a calculation with all the electrons."}, "notes": ["A Bader charge is not an oxidation state: in a salt it's usually smaller, and in an alloy it also counts how the atoms share the space.", "Our own script averages the atoms' charges, and gives any maximum of the density on a bond between two like atoms of a non-metal or metalloid to those atoms.", "The values leave out spin–orbit coupling.", "The remaining notes are on the crystal's structure and ground state.", "The gap of a halide in r²SCAN+rVV10 is typically 25 to 35% too narrow, by our tests."], "values": {"mean_charges_e": {"Li": 0.91, "Mg": 1.72, "Sn": 1.21, "Br": -0.79}, "mean_basin_volumes_Å3": {"Li": 3.9, "Mg": 6.0, "Sn": 23.4, "Br": 37.4}}, "structure": {"cell": {"a": 6.903, "c": 19.032}, "sites": [["Li", "3a", 0, 0, 0], ["Li", "3a", 0, 0, 0.493], ["Mg", "3a", 0, 0, 0.6842], ["Sn", "3a", 0, 0, 0.1904], ["Br", "9b", 0.0014, 0.3353, 0.7541], ["Br", "9b", 0.0145, 0.6313, 0.2608]], "relaxed_in": "r²SCAN+rVV10", "starting_structure": "a calculated one from the Alexandria database"}, "ground_state": {"method": "r²SCAN+rVV10", "program": "our DFT code", "energy_above_hull_meV_per_atom": 45, "magnetic_order": "none"}, "run_times": {"this_property": ["Our DFT code, r²SCAN+rVV10 single point with Bader charges (10 atoms, 196 k-points): 71 s on 4 vCPUs (Intel Xeon)."]}}